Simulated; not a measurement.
{"formula": "SrZrN2", "space_group": "I-42d", "property": "relaxed structure and formation energy", "method": {"name": "r²SCAN", "program": "dft", "known_error": "On compounds other than oxides and halides in our tests, it missed measured formation enthalpies by 0.06 eV per atom and volumes by 1.6% on average. Its competing phases and elements may have used any of our builds. Put on one zero, their energies agreed within 0.13 meV per atom in nine of ten, but about one magnetic run in fifty ended in another state."}, "notes": ["A learned potential took the relaxation's first steps, and DFT finished it. No distortion of lower symmetry was looked for, except any that an order of spins or orbitals brings, so the crystal may be unstable against one.", "The hull is built from a list of measured and predicted phases of these elements, in the same method. Most of those were relaxed by a learned potential and then loosely by DFT, which in a few left the potential's cell as it was.", "In our tests the cohesive energies of 22 transition metals missed by 0.4 eV per atom on average, and a compound carries its elements' errors in proportion.", "The formation energy is relative to fcc Sr (ferromagnetic in r²SCAN, unlike the real metal; the moments lower that metal by about 8 meV per Sr atom), ω-Zr (lower in r²SCAN than its usual form) and N₂ molecules.", "The gap in r²SCAN is typically 20 to 30% too narrow, by our tests."], "caution": "Some of these results are doubtful; see the notes after them.", "structure": {"cell": {"a": 5.82, "c": 8.424}, "sites": [["Sr", "4a", 0, 0, 0], ["Zr", "4b", 0, 0, 0.5], ["N", "8d", 0.3197, 0.25, 0.125]], "relaxed_in": "r²SCAN", "before_relaxation": {"source": "a calculated one from the Alexandria database", "space_group": "I-42d", "cell": {"a": 5.806, "c": 8.723}, "sites": [["Sr", "4a", 0, 0, 0], ["Zr", "4b", 0, 0, 0.5], ["N", "8d", 0.3189, 0.25, 0.125]]}}, "values": {"formation_energy_eV_per_atom": -1.484, "energy_above_hull_meV_per_atom": 79, "cohesive_energy_eV_per_atom": 5.75, "band_gap_eV": 2.67, "gap_is_direct": false, "least_direct_gap_eV": 2.86, "density_g_per_cm3": 4.82, "volume_Å3_per_atom": 17.83, "magnetic_order": "none", "dimensions_of_bonding": 3, "is_polar": false, "nearest_neighbours_Å": {"Zr–N": 2.08, "Sr–N": 2.59}, "neighbours": {"Sr": "4 N at 2.59 Å [SrN₄, with angles of 100 and 132°]", "Zr": "4 N at 2.08 Å, 4 Sr at 3.59 Å and 4 Zr at 3.59 Å [ZrN₄ tetrahedron, angles 105 to 119°]", "N": "2 Zr at 2.08 Å (119° apart) and 2 Sr at 2.59 Å"}, "shortest_distances_of_other_pairs_Å": {"Sr–Sr": 3.59}, "lowest_mixture_of_other_formulas": [{"formula": "SrZr4N6", "space_group": "Cmcm", "share_of_atoms": 0.55, "formation_energy_eV_per_atom": -1.759, "structure_is_from": "Alexandria"}, {"formula": "Sr4ZrN4", "space_group": "P-1", "share_of_atoms": 0.45, "formation_energy_eV_per_atom": -1.128, "structure_is_from": "the Materials Project"}], "energy_above_that_mixture_meV_per_atom": -9}, "notes_on_the_results": {"notes": ["Through its 4 N, Sr shares corners with 4 Sr (Sr–N–Sr 88°) and 8 Zr. Through its 4 N, Zr shares corners with 8 Sr and 4 Zr (Zr–N–Zr 119°).", "The crystal lies 79 meV per atom above another structure of this formula, one from the Materials Project in space group P4/nmm. That structure has a formation energy of −1.563 eV per atom and 17.0 Å³ per atom, and is listed with 8 atoms in its primitive cell. On its own mesh of k-points, that structure's gap is 1.7 eV in r²SCAN.", "Another structure of this formula, one from the Materials Project in space group R-3m, lies 76 meV per atom below the crystal.", "No moments survive from a start with parallel spins.", "The band gap is indirect, from a point near k = (0.14, 0, 1) to Γ. The least direct gap lies at Γ. Here k is in the reciprocal axes of the conventional cell."]}, "run_times": {"relaxation_and_ground_state": ["The learned potential PET-MAD, first guess at the structure, which DFT may not use (8 atoms): 12 s on 4 vCPUs (AMD EPYC).", "r²SCAN single point, 2 runs (8 atoms): 10 s (7×7×7 k-mesh) and 11 s (75 k-points, spin-polarised) on 4 vCPUs (Intel Xeon).", "r²SCAN relaxation (8 atoms, 75 k-points, 6 steps): 12 s on 4 vCPUs (Intel Xeon).", "r²SCAN single point with band energies, 2 runs (8 atoms, 75 k-points): 7 s (bands at 10 k-points) and 15 s (bands at 60 k-points) on 4 vCPUs (Intel Xeon).", "Together these used 4.5 vCPU-minutes."]}}